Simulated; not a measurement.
{"formula": "Li5AmO5", "space_group": "C2/m", "property": "Bader charges", "method": {"name": "r²SCAN, with Bader's analysis of the density", "program": "our DFT code", "known_error": "In our tests on over 100 crystals, our DFT code's and VASP's mean charges of an element differed by 0.01 e in the median, and by about 0.3 e at most, in perchlorates, where our DFT code's match a calculation with all the electrons."}, "notes": ["Sites are numbered by element in the order of the structure's list, and are given only where an element's atoms differ by 0.05 e or more.", "A Bader charge is not an oxidation state: in a salt it's usually smaller, and in an alloy it also counts how the atoms share the space.", "Our own script averages the atoms' charges, and gives any maximum of the density on a bond between two like atoms of a non-metal or metalloid to those atoms.", "The values leave out spin–orbit coupling.", "The remaining notes are on the crystal's structure and ground state.", "Nearly all the compounds of Am from which the hull is built are copies of like elements' compounds, so a missing competing phase is likelier than usual.", "A partly filled 5f shell has several states in r²SCAN, and a calculation can end in one that is up to 0.1 eV per atom above the lowest, with another gap and another ranking of the magnetic orders. In our tests against measurement, r²SCAN bound trivalent americium too weakly, by about 0.8 eV for each Am atom, and tetravalent by 0.4. So it can make americium divalent where it really isn't.", "r²SCAN puts the filled 5f levels of americium too high and the empty ones too low, so the real gap may be much wider than r²SCAN's, as it was by 1.5 to 2 eV in our tests of three dioxides.", "r²SCAN can choose the wrong magnetic order, or give one to a crystal that really has none."], "caution": "The crystal's structure or ground state is in some doubt; see the notes after the results.", "values": {"mean_charges_e": {"Li": 0.9, "Am": 2.37, "O": -1.37}, "charges_of_unlike_sites_e": {"O1": -1.29, "O2": -1.42, "O3": -1.36}, "mean_basin_volumes_Å3": {"Li": 3.3, "Am": 14.0, "O": 17.4}}, "structure": {"cell": {"a": 9.91, "b": 4.271, "c": 5.983, "beta": 110.55}, "sites": [["Li", "2a", 0, 0, 0], ["Li", "4i", 0.2871, 0, 0.1593], ["Li", "4i", 0.3119, 0, 0.6385], ["Am", "2c", 0, 0, 0.5], ["O", "2d", 0, 0.5, 0.5], ["O", "4i", 0.1491, 0, 0.3193], ["O", "4i", 0.1689, 0, 0.8247]], "relaxed_in": "r²SCAN", "starting_structure": "a guess, made by putting other elements into another crystal's structure, with its cell estimated from like compounds, by learned potentials and a fit to DFT's volumes"}, "ground_state": {"method": "r²SCAN", "program": "our DFT code", "energy_above_hull_meV_per_atom": 11, "magnetic_order": "antiferromagnetic"}, "notes_on_the_results": {"notes": ["The remaining notes are on the crystal's structure and ground state.", "The ground state's moments on americium are the spins alone, without the orbital moments that spin–orbit coupling brings. The real moments on americium, and their order, may be quite different, or they may vanish."]}, "run_times": {"this_property": ["Our DFT code, r²SCAN single point with Bader charges (22 atoms, 168 k-points, spin-polarised): 76 s on 16 vCPUs (Intel Xeon)."]}}